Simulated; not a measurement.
{"material": "amorphous As₂₄Te₇₆", "family": "selector and phase-change alloys", "design": {"base": "Te", "second": "As", "second_percent": 24, "third": null, "third_percent": 0, "fourth": null, "fourth_percent": 0}, "nominal_atomic_percent": {"As": 24.0, "Te": 76.0}, "method": "One cell of this glass. A learned potential (a NEP) made a melt of about 100 atoms at 1400 K. The DFT code then cooled it on r²SCAN+rVV10's own forces, from 1200 to 300 K at 14 K/ps under 0.3 GPa, at Γ, with large-core PAW datasets, a cutoff of 300 eV, a smearing of 0.15 eV, steps of 12 fs and a loose convergence of the electrons. It then relaxed the atoms and the volume at 0 K, with its usual datasets. One cell's values scatter about the glass's. The load was chosen to bring six trial glasses near their measured densities when a learned potential cooled them. So fast a quench leaves more disorder than a real glass has, and the composition may really crystallise or unmix. The DFT code calculated the cells in r²SCAN+rVV10 at Γ, without spin. A cell counts as relaxed if no force is over 0.15 eV/Å. A learned potential proposes how the ions follow a strain or a field, and directions in which it slides are pinned. That can leave one cell's modulus a fifth too high. The moduli are Voigt's averages, an upper bound. Neighbours are counted within 0.4 Å of the sum of their covalent radii but not across four-membered rings, and their means are over the atoms. The mean bond length averages each kind of bond's median. The formation energy is from the elements' crystals, in the same build and at the same cutoff but on their own k-meshes, with no correction. The electrons' responses are plain r²SCAN's. ε∞ and the Born charges are by perturbation theory, on a shifted 2×2×2 mesh. The spectrum is the DFT code's, of independent electrons on a 2×2×2 mesh, with the empty bands raised by HSE06's shift. Tauc's line is fitted where α is 100,000 to 400,000 per cm. The index is at 1550 nm, from that spectrum alone. The index leaves out the defects' absorption, below the Tauc gap or under 0.25 eV in r²SCAN. From that cut up to the foot of the range of Tauc's fit, or to 0.2 eV above the cut if that is higher, ε₂ is capped by a curve of Tauc's form, (1 − cut/E)², which is scaled to meet the spectrum there, so that ε₂ falls to zero with no step. That shape is a choice. The cut, and the share of ε₂ that the cap keeps, are the whole glass's. A nearly gapless cell's index can be a fifth from the others'. In plain r²SCAN this cell's gap is 0.59 eV at Γ, but 0.41 eV on the spectrum's mesh, so a gap at Γ overstates its band gap.", "check_against_measurements": "None of these values has been checked against measurements.", "atoms_in_the_cell": {"As": 24, "Te": 76}, "density_g_per_cm3": 5.358, "youngs_modulus_gpa": null, "mean_coordination": 2.36, "mean_bond_length_angstrom": 2.694, "formation_energy_ev_per_atom": 0.109, "static_dielectric_constant": 20.965, "refractive_index": 4.033, "tauc_gap_ev": 0.892, "bulk_modulus_gpa": null, "shear_modulus_gpa": null, "electronic_dielectric_constant": 14.599, "hse06_gap_between_levels_at_gamma_ev": 0.847, "failures": [], "structure_relaxed_by_dft": {"cubic_cell_side_angstrom": 15.273, "positions_angstrom": {"As": [[13.319, 3.197, 14.572], [12.345, 8.265, 14.34], [3.853, 9.203, 11.704], [8.533, 4.657, 10.868], [4.461, 14.876, 4.607], [8.443, 3.667, 2.683], [0.176, 8.441, 1.203], [14.24, 13.362, 3.129], [4.968, 12.074, 10.24], [7.052, 9.294, 1.784], [6.336, 4.594, 3.649], [2.454, 11.975, 9.977], [2.245, 7.767, 4.097], [3.844, 1.112, 1.459], [7.717, 12.482, 6.063], [11.365, 9.951, 8.196], [5.101, 3.917, 9.371], [1.94, 9.723, 13.209], [5.68, 15.063, 2.47], [3.262, 4.955, 6.136], [2.992, 5.395, 3.653], [2.308, 13.808, 4.038], [5.011, 13.009, 1.242], [12.22, 2.361, 10.399]], "Te": [[9.71, 5.831, 1.987], [9.767, 5.225, 13.185], [1.841, 14.39, 9.227], [8.555, 9.081, 14.049], [7.457, 11.944, 1.771], [2.108, 14.369, 1.463], [1.698, 10.763, 2.073], [1.928, 2.425, 14.373], [13.06, 5.312, 7.479], [12.685, 12.783, 1.063], [5.631, 8.671, 3.994], [13.41, 12.547, 9.645], [12.837, 3.56, 3.941], [11.811, 2.135, 1.836], [0.428, 5.898, 3.684], [4.342, 6.706, 12.354], [7.186, 6.659, 4.995], [10.585, 9.335, 0.64], [10.842, 14.611, 2.044], [15.072, 2.106, 0.898], [5.8, 14.373, 9.263], [12.203, 0.999, 13.54], [2.774, 4.689, 10.362], [9.343, 10.889, 4.755], [5.479, 14.299, 14.246], [14.471, 14.798, 13.189], [6.878, 7.406, 10.866], [3.48, 11.332, 6.516], [3.052, 7.523, 6.588], [5.391, 12.188, 4.609], [12.711, 2.598, 7.761], [12.442, 13.945, 4.942], [8.182, 14.66, 15.088], [6.222, 6.16, 8.516], [10.441, 6.014, 8.383], [6.149, 2.77, 5.543], [12.661, 4.778, 11.25], [3.207, 2.155, 3.78], [14.287, 10.047, 14.734], [3.85, 0.353, 10.696], [8.758, 11.343, 9.877], [14.595, 13.924, 6.725], [15.257, 8.511, 11.885], [0.774, 4.126, 6.46], [3.24, 4.621, 0.157], [11.556, 14.493, 9.866], [7.681, 6.454, 14.555], [5.31, 10.347, 8.296], [12.376, 11.034, 11.951], [9.995, 1.017, 6.22], [0.241, 10.071, 8.069], [5.434, 10.288, 13.494], [8.661, 1.973, 14.177], [9.422, 13.602, 8.308], [0.988, 0.48, 5.216], [13.338, 9.005, 6.722], [8.243, 12.627, 12.198], [8.203, 2.905, 7.37], [0.197, 1.249, 11.164], [6.296, 3.484, 11.667], [1.216, 7.862, 9.435], [4.777, 8.899, 0.573], [9.628, 8.815, 6.549], [10.886, 12.822, 13.27], [9.589, 2.166, 10.537], [1.866, 12.278, 12.508], [13.496, 8.669, 2.914], [15.075, 10.98, 4.048], [8.241, 14.721, 4.731], [11.138, 8.085, 10.06], [10.912, 5.502, 4.469], [6.887, 3.261, 0.591], [13.349, 6.508, 0.763], [15.055, 3.804, 12.576], [1.809, 2.657, 8.598], [1.815, 6.51, 13.998]]}}, "notes_on_the_results": {"why_null": "Values of youngs_modulus_gpa, bulk_modulus_gpa and shear_modulus_gpa that aren't known to be sound are left out."}, "run_times": ["melt and quench on a learned NEP in LAMMPS, and an anneal on PET-MAD-S 1.6, of which only 4 hot melts are used here, 6 runs (100 atoms): 1,026 to 1,107 s each on 4 vCPUs (AMD EPYC).", "r²SCAN+rVV10 dynamics in the DFT code, for one of a quench's four stages, 16 runs (100 atoms): 150 to 212 s each on one H200.", "r²SCAN+rVV10 relaxation, 4 runs (100 atoms): 163 to 483 s each on 8 vCPUs (AMD EPYC).", "r²SCAN optical spectrum and HSE06 levels in the DFT code, 4 runs (100 atoms): 212 to 269 s each on 16 vCPUs (AMD EPYC, Intel Xeon).", "r²SCAN+rVV10 elastic constants in the DFT code, with the ions' moves proposed by the learned potential PET-MAD-S 1.6, 4 runs (100 atoms): 321 to 893 s each on 16 vCPUs (AMD EPYC, Intel Xeon).", "r²SCAN response to a field in the DFT code, 4 runs (100 atoms): 413 to 1,176 s each on 16 vCPUs (AMD EPYC, Intel Xeon).", "r²SCAN+rVV10 force constants in the DFT code, along moves proposed by the learned potential PET-MAD-S 1.6, 4 runs (100 atoms): 145 to 242 s each on 16 vCPUs (Intel Xeon)."]}